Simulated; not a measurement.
{"subject": "A step of wet etching: the Si–Si bond of SiH(SiH₃)₂–SiH₃, attacked in water by H₂O₂, as an oxidant, with 4 further water molecules", "context": "The cluster is a free molecule that stands for one site of silicon, with no lattice to hold it. The etchant is met in peroxide baths. Clusters and etchants are crossed systematically, so this needn't be a workable etch, and one step's rate isn't a film's etch rate.", "cluster_smiles": "[SiH3][SiH:1]([SiH3])[SiH3:2]", "etchant_smiles": "[OH:3][OH:4]", "numbered_atoms": "1 is the centre, 2 leaves it, and 3 or an atom like it attacks, and parts from 4. Protons on N, O, S and halogens are free to move, so the names are of the starting forms.", "total_charge": 0, "method": {"search": "A learned potential (OrbMol-v2), with a correction for the solvent that we fitted to DFT, searched at random for the complexes, intermediates and saddles, with protons passing directly or by way of the other molecules. It kept only paths on which the named etchant breaks the named bond, though a water may bind the centre too, and which leave the cluster's other bonds whole. So an attack by another of the molecules, on another bond or on a capping group may be faster. Most of that search ran on a quicker network that we taught to copy the potential, which then refined the lowest. All structures are closed shells, so no path by way of radicals, or of the solid's own electrons and holes, was searched.", "structures_and_vibrations": "B3LYP-D4 in PySCF, in a C-PCM continuum of water with SMD's radii (but at least 2 Å for metals), then converged the lowest candidates, followed each saddle downhill to both its ends by relaxations in short steps, and gave the vibrations, by differences of its forces. Its basis is def2-SVP on H to F, and def2-TZVP on heavier atoms without the main groups' f functions, with diffuse functions on N, chalcogens and halogens. Every structure, vibration and energy here is from DFT or beyond. ", "energies": "Final energies are single points by PySCF, in the def2-TZVPD basis with density fitting, in SMD's continuum of water at 25 °C, with SMD18's radii for Br and I and at least 2 Å for each metal. Elements past Kr have def2's scalar-relativistic core potentials, and there is no other relativity, no spin–orbit coupling and no counterpoise correction. The second continuum is C-PCM, with 1.2 times the van der Waals radii (1.32 Å for H, and at least 2.4 Å for metals) and no surface tensions. The values in a vacuum are on the same structures. There most ions with two or more negative charges don't bind their last electrons, which only the basis holds in. CCSD(T) is a composite estimate of its basis limit in a vacuum, with ωB97M-V's solvation energy added: Hartree–Fock in quadruple zeta, MP2's correlation extrapolated from triple and quadruple zeta (both by PySCF), and Psi4's DLPNO-CCSD(T) less its local MP2 in triple zeta, with its normal cut-offs, but for a tight one on pairs and looser ones on triples. The bases are jun-cc-pV(n+d)Z for H, B to F and Al to Cl, cc-pwCVnZ for the d block, and aug-cc-pwCVnZ less its highest diffuse shell for the heavier p block, with core potentials from Cu on. The d block's outer cores and the heavier p block's d shells are correlated, and other cores are frozen. On 14 small reactions of ours, the local approximation was 0.014 eV (0.6% of their mean size) from canonical CCSD(T) on average, and at most 0.04 eV (3%), and bound every complex a little too weakly.", "charges_and_bond_orders": "Charges, Wiberg's bond orders (both in intrinsic atomic orbitals) and frontier levels are ωB97M-V's in SMD. Atoms are numbered by their lines in that point's own structure, and angles are in degrees.", "free_energies": "A free energy adds to each method's energy the zero-point and thermal terms of a rigid rotor and harmonic oscillator, with Grimme's free-rotor entropy for soft modes, at 1 mol/L. Each state is the lowest arrangement that was found for it, with no symmetry number or entropy of conformers, so values are for one bond. Changes of conformer and of hydrogen bonds, the moves of protons away from an intermediate's centre or within the reactants' and products' complexes, and a metal's uptake of water are all taken to be fast.", "barriers_and_rates": "The barrier is the largest rise in free energy along the path, from the separate reactants, their complex, or any intermediate that is reached before that rise's top. B3LYP-D4, with estimated thermal terms, judges which minima off the path are so reached. But where such a minimum seemed deep enough to raise the barrier, and its way in lay within about 30 kJ/mol of that top, ωB97M-V at 25 °C settles it for all methods. Every method's barrier is along the path that is lowest by ωB97M-V, which needn't be its own lowest. Rates are Eyring's, with no tunnelling or recrossing. The continuum is that of pure water at 25 °C at every temperature, which is a rough stand-in for a hot or concentrated bath, and its own entropy is counted in the energy. Bringing molecules together costs a gas's entropy here, so a barrier from the separate reactants probably grows too fast with temperature, by roughly 15 kJ/mol in 100 K, and these rates give no reliable activation energy."}, "known_errors": "These calculations missed their check against measurements, in every method. On 31 measured rates of molecules in water, ωB97M-V's barriers are 13 kJ/mol (17%) off on average, which is over a hundredfold in rate. It orders 49 of 53 clearly different pairs of molecules' rates rightly, but its differences are about as far off as the measured ones are large. Against 19 etch rates of Si, Ge and their compounds, each taken as one site's barrier, it's 27 kJ/mol (30%) off, and orders only 16 of 21 clear pairs rightly, so it doesn't predict selectivities. Its 22 activation energies are 30 kJ/mol (51%) too low on average. No molecule tested an oxidation, fluoride's attack on Si, or any bond of Si or Ge but Si–O, and nothing tested HfO₂, ZrO₂, a low-k film or any III–V compound but AlN. For Si–Si and Si–H bonds, ωB97M-V's barriers are 4 kJ/mol (5%) off on average against five etch rates of silicon, in baths with no oxidant. In our oxidations by peroxides, ωB97M-V is on average 14 kJ/mol (about 12% of the barrier) above CCSD(T) at 100 highest saddles whose O–O is over 1.7 Å, by up to 49, but on average level with it at 292 shorter ones. So a barrier with a long O–O is probably too high, and its choice between two mechanisms with unlike O–O lengths is unreliable. The products' complex is the lowest oxidised form that was found, which may lie further steps beyond the last saddle. In our own tests, three new searches in place of the one, with an earlier and less thorough way of following them up, moved 102 barriers by 4 kJ/mol (6%) on average, 13 of them by over 10, and by at most 26. Converging and vibrating the structures again in a triple-zeta basis on every atom moved 21 smaller cases' barriers by 1.2 kJ/mol (1.4%) on average, and by at most 4. The forces leave out the grid's response. Adding it, on a finer grid, moved 34 structures' free energies by 0.3 kJ/mol on average (0.4% of a typical barrier), and by at most 3.", "separate_reactants": {"about": "The zero of every level is the cluster alone at 1 mol/L, and the etchant together with its waters at 1 mol/L, each in the continuum.", "cluster": {"centre": "Si2", "centre's_charge": -0.0, "centre's_neighbours": [{"atoms": "Si2–Si4", "group": "SiH₃, which leaves", "length_ang": 2.346, "bond_order": 1.0, "charge": 0.41}, {"atoms": "Si2–Si1", "group": "SiH₃", "length_ang": 2.346, "bond_order": 1.0, "charge": 0.41, "angle_from_the_leaving_atom": 110}, {"atoms": "Si2–Si3", "group": "SiH₃", "length_ang": 2.346, "bond_order": 1.0, "charge": 0.41, "angle_from_the_leaving_atom": 110}, {"atoms": "Si2–H8", "group": "H", "length_ang": 1.491, "bond_order": 0.96, "charge": -0.09, "angle_from_the_leaving_atom": 109}], "highest_filled_eV": -9.767, "lowest_empty_eV": 1.078}, "etchant_with_its_waters": {"molecules": "H₂O₂ + 4 H₂O", "highest_filled_eV": -10.653}}, "mechanism": "oxidation in several steps", "lowest_path_found": [{"point": "the reactants' complex", "molecules": "Si₄H₁₀ + H₂O₂ + 4 H₂O", "free_energy_at_25_C_kJ_per_mol": {"ωB97M-V": 30.8, "PBE0-D3(BJ)": 31.7, "r²SCAN-D4": 31.1, "LC-ωPBE-D3(BJ)": 30.4, "ωB97M-V in C-PCM": 38.0}, "energy_without_thermal_terms_by_ωB97M-V_kJ_per_mol": -21.5, "centre": "Si2", "centre's_charge": -0.01, "centre's_neighbours": [{"atoms": "Si2–Si4", "group": "SiH₃, which leaves", "length_ang": 2.344, "bond_order": 1.0, "charge": 0.41}, {"atoms": "Si2–Si1", "group": "SiH₃", "length_ang": 2.346, "bond_order": 1.0, "charge": 0.41, "angle_from_the_leaving_atom": 109}, {"atoms": "Si2–Si3", "group": "SiH₃", "length_ang": 2.346, "bond_order": 1.0, "charge": 0.41, "angle_from_the_leaving_atom": 110}, {"atoms": "Si2–H14", "group": "H", "length_ang": 1.483, "bond_order": 0.96, "charge": -0.09, "angle_from_the_leaving_atom": 110}]}, {"point": "held point 1", "what": "No clearly lower saddle was found for this part, in which Si4–O6 forms. So B3LYP-D4 held that bond at a series of lengths, and relaxed each structure from its neighbour, starting from an arrangement that the learned potential had searched for. This is that scan's highest point.", "scan's_lengths_ang": [2.06, 2.2, 2.36, 2.53], "scan's_B3LYP-D4_energies_above_a_minimum_with_the_bond_whole_kJ_per_mol": [-1.0, -0.2, 0.4, -1.1], "free_energy_at_25_C_kJ_per_mol": {"ωB97M-V": 105.6, "PBE0-D3(BJ)": 100.3, "r²SCAN-D4": 91.4, "LC-ωPBE-D3(BJ)": 107.0, "ωB97M-V in C-PCM": 111.7}, "energy_without_thermal_terms_by_ωB97M-V_kJ_per_mol": 46.3, "centre": "Si2", "centre's_charge": 0.01, "centre's_neighbours": [{"atoms": "Si2–Si4", "group": "SiH₃(O), which leaves", "length_ang": 2.341, "bond_order": 0.98, "charge": 0.47}, {"atoms": "Si2–Si1", "group": "SiH₃", "length_ang": 2.347, "bond_order": 1.0, "charge": 0.4, "angle_from_the_leaving_atom": 108}, {"atoms": "Si2–Si3", "group": "SiH₃", "length_ang": 2.344, "bond_order": 1.0, "charge": 0.41, "angle_from_the_leaving_atom": 119}, {"atoms": "Si2–H14", "group": "H", "length_ang": 1.497, "bond_order": 0.94, "charge": -0.12, "angle_from_the_leaving_atom": 110}], "other_changing_bonds": [{"atoms": "Si4–O6", "length_ang": 2.36, "bond_order": 0.15}]}, {"point": "intermediate 1", "what": "an intermediate with the bond whole", "molecules": "Si₄H₁₁O₂⁻ + H₃O⁺ + 3 H₂O", "free_energy_at_25_C_kJ_per_mol": {"ωB97M-V": 100.6, "PBE0-D3(BJ)": 96.1, "r²SCAN-D4": 86.8, "LC-ωPBE-D3(BJ)": 103.7, "ωB97M-V in C-PCM": 107.4}, "energy_without_thermal_terms_by_ωB97M-V_kJ_per_mol": 40.8, "centre": "Si2", "centre's_charge": -0.01, "centre's_neighbours": [{"atoms": "Si2–Si4", "group": "SiH₃(O), which leaves", "length_ang": 2.353, "bond_order": 0.96, "charge": 0.51}, {"atoms": "Si2–Si1", "group": "SiH₃", "length_ang": 2.348, "bond_order": 1.0, "charge": 0.4, "angle_from_the_leaving_atom": 107}, {"atoms": "Si2–Si3", "group": "SiH₃", "length_ang": 2.345, "bond_order": 1.0, "charge": 0.4, "angle_from_the_leaving_atom": 119}, {"atoms": "Si2–H14", "group": "H", "length_ang": 1.496, "bond_order": 0.95, "charge": -0.11, "angle_from_the_leaving_atom": 110}]}, {"point": "saddle 1", "what": "Between the two ends of its descents, Si2–O6 forms, Si2–Si4 breaks, O5–O6 breaks, H22 moves from O7 to O5 and H28 moves from O9 to O7.", "unstable_mode_per_cm": "526i", "that_mode_mostly_changes": ["O5–O6", "Si2–O6"], "free_energy_at_25_C_kJ_per_mol": {"ωB97M-V": 134.9, "PBE0-D3(BJ)": 120.0, "r²SCAN-D4": 86.8, "LC-ωPBE-D3(BJ)": 157.3, "ωB97M-V in C-PCM": 144.7}, "energy_without_thermal_terms_by_ωB97M-V_kJ_per_mol": 77.6, "centre": "Si2", "centre's_charge": -0.02, "centre's_neighbours": [{"atoms": "Si2–Si4", "group": "SiH₃(O), which leaves", "length_ang": 2.471, "bond_order": 0.69, "charge": 0.66}, {"atoms": "Si2–Si1", "group": "SiH₃", "length_ang": 2.347, "bond_order": 1.0, "charge": 0.39, "angle_from_the_leaving_atom": 105}, {"atoms": "Si2–Si3", "group": "SiH₃", "length_ang": 2.342, "bond_order": 0.99, "charge": 0.4, "angle_from_the_leaving_atom": 126}, {"atoms": "Si2–O6", "group": "O(O)(Si)", "length_ang": 2.563, "bond_order": 0.17, "charge": -0.57, "hydrogen_bonds_accepted": 1, "angle_from_the_leaving_atom": 42}, {"atoms": "Si2–H14", "group": "H", "length_ang": 1.498, "bond_order": 0.94, "charge": -0.11, "angle_from_the_leaving_atom": 102}], "other_changing_bonds": [{"atoms": "Si4–O6", "length_ang": 1.804, "bond_order": 0.47}, {"atoms": "O5–O6", "length_ang": 1.648, "bond_order": 0.77}, {"atoms": "O7–H28", "length_ang": 1.561, "bond_order": 0.18}, {"atoms": "O9–H28", "length_ang": 1.027, "bond_order": 0.65}]}, {"point": "the products' complex", "molecules": "Si₄H₁₀O + 5 H₂O", "free_energy_at_25_C_kJ_per_mol": {"ωB97M-V": -452.1, "PBE0-D3(BJ)": -429.0, "r²SCAN-D4": -438.2, "LC-ωPBE-D3(BJ)": -444.8, "ωB97M-V in C-PCM": -448.9}, "energy_without_thermal_terms_by_ωB97M-V_kJ_per_mol": -506.9, "centre": "Si2", "centre's_charge": 0.65, "centre's_neighbours": [{"atoms": "Si2–Si4", "group": "SiH₃(O), which leaves", "length_ang": 3.112, "bond_order": 0, "charge": 1.01}, {"atoms": "Si2–Si1", "group": "SiH₃", "length_ang": 2.351, "bond_order": 0.98, "charge": 0.38}, {"atoms": "Si2–Si3", "group": "SiH₃", "length_ang": 2.353, "bond_order": 0.96, "charge": 0.36}, {"atoms": "Si2–O6", "group": "O(Si)", "length_ang": 1.674, "bond_order": 0.7, "charge": -0.99, "hydrogen_bonds_accepted": 1}, {"atoms": "Si2–H14", "group": "H", "length_ang": 1.491, "bond_order": 0.91, "charge": -0.14}]}], "barrier": {"at_25_C_kJ_per_mol": {"ωB97M-V": 134.9, "PBE0-D3(BJ)": 120.0, "r²SCAN-D4": 91.4, "LC-ωPBE-D3(BJ)": 157.3, "ωB97M-V in C-PCM": 144.7}, "range_over_the_methods_kJ_per_mol": 65.9, "that_range_as_percent_of_ωB97M-V's_barrier": 49, "by_ωB97M-V_it_runs": "from the separate reactants to saddle 1", "its_parts_by_ωB97M-V_kJ_per_mol": {"energy_in_a_vacuum": 84.8, "the_continuum": -7.2, "zero_point_energy": 1.8, "thermal_enthalpy": -2.4, "minus_T_times_entropy": 57.8}, "the_same_rise_by_the_structures'_B3LYP-D4_kJ_per_mol": 128.7}, "rates": [{"celsius": 25, "barrier_by_ωB97M-V_kJ_per_mol": 134.9, "log10_of_the_rate_per_second_with_1_mol_per_L_of_etchant": {"ωB97M-V": -10.8, "PBE0-D3(BJ)": -8.2, "r²SCAN-D4": -3.2, "LC-ωPBE-D3(BJ)": -14.8, "ωB97M-V in C-PCM": -12.6}, "log10_of_the_dilute_rate_constant_from_the_separate_reactants_by_ωB97M-V_L_per_mol_s": -10.8}, {"celsius": 80, "barrier_by_ωB97M-V_kJ_per_mol": 145.9, "log10_of_the_rate_per_second_with_1_mol_per_L_of_etchant": {"ωB97M-V": -8.7, "PBE0-D3(BJ)": -6.5, "r²SCAN-D4": -2.4, "LC-ωPBE-D3(BJ)": -12.0, "ωB97M-V in C-PCM": -10.2}}], "another_path": {"mechanism": "oxidation in one step", "points": ["the reactants' complex", {"point": "saddle 2", "what": "Between the two ends of its descents, Si2–O6 forms, Si4–O6 forms, Si2–Si4 breaks, O5–O6 breaks, H22 moves from O7 to O8, H23 moves from O6 to O7 and H26 moves from O8 to O5.", "unstable_mode_per_cm": "532i", "that_mode_mostly_changes": ["O5–O6", "Si2–O6"], "free_energy_at_25_C_kJ_per_mol": {"ωB97M-V": 136.1, "PBE0-D3(BJ)": 120.0, "r²SCAN-D4": 86.2, "LC-ωPBE-D3(BJ)": 157.7, "ωB97M-V in C-PCM": 142.2}, "energy_without_thermal_terms_by_ωB97M-V_kJ_per_mol": 81.2, "centre": "Si2", "centre's_charge": -0.01, "centre's_neighbours": [{"atoms": "Si2–Si4", "group": "SiH₃(O), which leaves", "length_ang": 2.474, "bond_order": 0.7, "charge": 0.65}, {"atoms": "Si2–Si1", "group": "SiH₃", "length_ang": 2.346, "bond_order": 1.0, "charge": 0.39, "angle_from_the_leaving_atom": 105}, {"atoms": "Si2–Si3", "group": "SiH₃", "length_ang": 2.342, "bond_order": 0.99, "charge": 0.4, "angle_from_the_leaving_atom": 125}, {"atoms": "Si2–O6", "group": "O(O)(Si)", "length_ang": 2.568, "bond_order": 0.17, "charge": -0.56, "hydrogen_bonds_accepted": 1, "angle_from_the_leaving_atom": 42}, {"atoms": "Si2–H14", "group": "H", "length_ang": 1.496, "bond_order": 0.94, "charge": -0.11, "angle_from_the_leaving_atom": 102}], "other_changing_bonds": [{"atoms": "Si4–O6", "length_ang": 1.821, "bond_order": 0.45}, {"atoms": "O5–O6", "length_ang": 1.656, "bond_order": 0.77}, {"atoms": "O7–H23", "length_ang": 1.024, "bond_order": 0.67}]}, "the products' complex"], "barrier_at_25_C_kJ_per_mol": {"ωB97M-V": 136.1, "PBE0-D3(BJ)": 120.0, "r²SCAN-D4": 86.2, "LC-ωPBE-D3(BJ)": 157.7, "ωB97M-V in C-PCM": 142.2}}, "net_reaction": {"about": "That bond's reaction with the neutral reagent, between separate molecules in the continuum with no explicit water, each at 1 mol/L but for water, which is pure. The path's own products may differ from these, as by taking up water. Against eight measured equilibria, ωB97M-V's net reactions are 28 kJ/mol (109%) too favourable for the four in which HF replaces a borate's OH, and 6 (47%) off on average for the rest.", "smiles": "OO + [SiH3][SiH]([SiH3])[SiH3] >> O + [SiH3]O[SiH]([SiH3])[SiH3]", "free_energy_at_25_C_kJ_per_mol": {"ωB97M-V": -477.9, "PBE0-D3(BJ)": -451.6, "r²SCAN-D4": -464.6, "LC-ωPBE-D3(BJ)": -467.2, "CCSD(T)": -485.8, "ωB97M-V in C-PCM": -480.0}, "energy_without_thermal_terms_by_ωB97M-V_kJ_per_mol": -492.1}, "other_saddles_or_held_points": {"about": "These are the structures' own B3LYP-D4 energies, with no thermal terms, above the reactants' complex. None is on the paths above.", "list": [{"between": ["the products' complex", "an adduct"], "is_a_saddle": true, "energy_kJ_per_mol": 95.9, "changing_bonds_ang": ["Si–Si 2.45", "Si–O 2.58", "O–O 1.66", "O–H 1.50", "O–H 1.04"]}]}, "starts_in_the_search": 8261, "series": ["Si–SiH₃, with H or SiH₃ on the centre, in which what changes is the number of SiH₃ groups on the centre", "SiH–SiH₃, with SiH₃ or GeH₃ on the centre, in which what changes is the number of GeH₃ groups on the centre", "MH with three M′H₃ groups, one of which leaves, in which what changes is the elements M and M′", "SiH–SiH₃, with SiH₃ or OSiH₃ on the centre, in which what changes is the number of OSiH₃ groups on the centre", "SiH(SiH₃)₂–SiH₃ with each etchant"], "structures_ang": {"the separate cluster": ["Si -0.854 -2.035 -0.219", "Si -0.554 0.232 0.304", "Si -0.176 1.452 -1.663", "Si 1.281 0.477 1.745", "H 0.366 -2.557 -0.890", "H -1.093 -2.835 1.012", "H -2.010 -2.222 -1.136", "H -1.780 0.748 0.977", "H 1.048 0.942 -2.337", "H 0.017 2.896 -1.365", "H -1.322 1.314 -2.602", "H 1.491 1.907 2.096", "H 1.077 -0.292 3.001", "H 2.510 -0.028 1.078"], "the reactants' complex": ["Si 3.213 -1.103 0.255", "Si 0.878 -1.216 0.053", "Si 0.026 -2.745 1.614", "Si 0.324 -1.875 -2.128", "O -1.167 1.351 -2.328", "O -2.056 1.884 -1.324", "O -2.673 -0.164 0.263", "O -0.491 2.928 0.731", "O 1.182 2.447 -1.471", "O -1.526 1.012 2.467", "H 3.617 -0.777 1.648", "H 3.827 -2.406 -0.117", "H 3.761 -0.053 -0.647", "H 0.322 0.130 0.334", "H 0.187 -2.220 2.996", "H -1.417 -3.016 1.382", "H 0.763 -4.033 1.515", "H -1.147 -1.973 -2.312", "H 0.913 -3.217 -2.387", "H 0.875 -0.929 -3.133", "H -0.278 1.689 -2.035", "H -2.308 1.074 -0.788", "H -3.626 -0.248 0.417", "H -2.298 0.169 1.117", "H -0.676 3.852 0.956", "H -1.122 2.698 0.008", "H 0.852 2.666 -0.573", "H 1.934 1.851 -1.334", "H -0.807 0.501 2.868", "H -1.079 1.724 1.952"], "held point 1": ["Si -0.200 -1.777 3.108", "Si 1.221 -0.036 2.432", "Si -0.064 1.908 2.177", "Si 2.477 -0.797 0.609", "O 0.601 1.265 -0.856", "O 0.536 -0.158 -0.571", "O 0.381 -1.218 -2.931", "O -2.026 -0.637 -0.403", "O -1.995 -0.324 -2.926", "O -1.091 2.083 -2.841", "H -1.065 -1.371 4.251", "H -1.086 -2.209 1.997", "H 0.593 -2.961 3.542", "H 2.118 0.216 3.604", "H -0.529 2.316 3.535", "H -1.278 1.692 1.351", "H 0.708 3.053 1.626", "H 3.007 0.224 -0.338", "H 3.758 -1.250 1.282", "H 2.008 -2.067 -0.004", "H 1.551 1.410 -1.024", "H 0.479 -2.180 -2.858", "H 0.531 -0.848 -1.991", "H -1.071 -0.782 -3.051", "H -2.468 0.057 0.110", "H -1.035 -0.427 -0.350", "H -1.761 0.671 -2.988", "H -2.165 -0.460 -1.912", "H -1.687 2.747 -2.461", "H -0.449 1.858 -2.120"], "intermediate 1": ["Si -0.165 -1.530 3.300", "Si 1.212 0.116 2.346", "Si -0.086 2.050 2.073", "Si 2.250 -0.849 0.468", "O 0.733 1.296 -0.860", "O 0.713 -0.146 -0.711", "O 0.385 -1.022 -3.191", "O -1.852 -0.785 -0.343", "O -2.040 -0.308 -2.838", "O -1.326 2.129 -2.476", "H -0.833 -1.062 4.546", "H -1.231 -1.947 2.349", "H 0.623 -2.746 3.647", "H 2.226 0.436 3.398", "H -0.608 2.473 3.407", "H -1.267 1.830 1.201", "H 0.698 3.196 1.541", "H 3.112 0.015 -0.398", "H 3.393 -1.500 1.270", "H 1.676 -2.120 -0.074", "H 1.612 1.468 -1.246", "H 0.553 -1.976 -3.234", "H 0.618 -0.746 -2.252", "H -1.115 -0.679 -3.109", "H -0.875 -0.561 -0.358", "H -1.907 -1.700 -0.028", "H -1.872 0.703 -2.770", "H -2.109 -0.590 -1.846", "H -1.943 2.652 -1.942", "H -0.576 1.902 -1.870"], "saddle 1": ["Si -1.682 -3.326 0.190", "Si -2.339 -1.120 -0.263", "Si -2.768 -0.010 1.754", "Si -0.810 -0.346 -2.043", "O 0.478 1.960 -0.801", "O -0.570 0.705 -0.596", "O 2.922 1.153 -1.652", "O 1.846 2.983 1.322", "O 3.195 0.836 0.883", "O 1.107 -0.563 1.219", "H -1.474 -4.096 -1.067", "H -0.392 -3.328 0.936", "H -2.676 -4.069 1.015", "H -3.648 -1.205 -0.985", "H -3.859 -0.653 2.542", "H -3.183 1.398 1.498", "H -1.559 0.025 2.619", "H -1.454 -1.458 -2.893", "H -1.087 0.787 -2.982", "H 0.601 -0.829 -2.150", "H -0.096 2.557 -1.311", "H 1.981 1.437 -1.518", "H 2.868 0.319 -2.146", "H 2.781 1.730 1.168", "H 1.358 2.980 2.160", "H 1.193 2.705 0.630", "H 1.146 -1.504 0.987", "H 3.229 0.906 -0.141", "H 0.478 -0.150 0.573", "H 2.416 0.174 1.052"], "the products' complex": ["Si -1.388 -2.924 1.423", "Si -1.822 -1.537 -0.425", "Si -3.243 0.244 0.159", "Si 0.151 -0.158 -2.397", "O 0.072 2.708 0.417", "O -0.380 -0.952 -1.040", "O 1.672 -1.074 0.967", "O 0.267 0.809 2.372", "O 3.750 0.411 0.021", "O 2.482 2.657 -0.865", "H -2.649 -3.645 1.746", "H -0.329 -3.920 1.116", "H -0.982 -2.129 2.609", "H -2.479 -2.345 -1.491", "H -2.705 0.977 1.335", "H -4.585 -0.295 0.506", "H -3.386 1.201 -0.971", "H 1.628 -0.188 -2.376", "H -0.364 -0.850 -3.604", "H -0.338 1.240 -2.382", "H -0.615 2.557 -0.249", "H 1.193 -0.422 1.539", "H 1.080 -1.161 0.197", "H 4.173 -0.097 -0.687", "H -0.620 0.469 2.563", "H 0.134 1.495 1.669", "H 0.926 2.685 -0.086", "H 3.019 -0.172 0.357", "H 2.378 2.585 -1.826", "H 2.961 1.831 -0.596"], "saddle 2": ["Si -0.710 -3.297 0.705", "Si -1.822 -1.659 -0.553", "Si -3.224 -0.400 0.838", "Si -0.082 -0.710 -2.034", "O 0.136 2.057 -0.977", "O -0.567 0.565 -0.827", "O 0.506 0.427 1.528", "O 0.041 2.964 1.605", "O 2.979 0.170 1.049", "O 2.862 1.873 -1.031", "H -1.648 -4.256 1.352", "H 0.220 -4.082 -0.153", "H 0.095 -2.657 1.779", "H -2.705 -2.373 -1.528", "H -4.297 -1.223 1.464", "H -3.891 0.680 0.059", "H -2.452 0.240 1.935", "H -0.129 -2.074 -2.743", "H -0.360 0.147 -3.227", "H 1.366 -0.735 -1.674", "H -0.392 2.397 -1.720", "H 0.390 1.411 1.760", "H 0.066 0.369 0.605", "H 3.198 -0.726 0.747", "H 0.791 3.549 1.800", "H 0.022 2.879 0.620", "H 1.877 1.934 -1.116", "H 1.524 0.272 1.370", "H 3.166 1.506 -1.875", "H 3.041 0.750 0.240"]}, "run_times": ["search by a learned potential (OrbMol-v2) plus a model of solvation (30 atoms): 682 s on 32 vCPUs (AMD EPYC).", "convergence of saddles, with the descents to their ends, by B3LYP-D4 in C-PCM water, in PySCF, 5 runs (30 atoms): 1,038 to 1,907 s each on 8 vCPUs (AMD EPYC, Intel Xeon).", "relaxation of the lowest candidates by B3LYP-D4 in C-PCM water, in PySCF, 3 runs (30 atoms): 552 to 621 s each on 8 vCPUs (AMD EPYC, Intel Xeon).", "vibrations by B3LYP-D4 in C-PCM water, in PySCF, 6 runs (30 atoms): 454 to 791 s each on 32 vCPUs (AMD EPYC, Intel Xeon).", "def2-TZVPD single points in PySCF, in four functionals in SMD water, and in ωB97M-V also in C-PCM and a vacuum, 11 runs (3 to 30 atoms): 18 to 1,621 s each on 4 vCPUs (AMD EPYC, Intel Xeon).", "search by a learned potential (OrbMol-v2) plus a model of solvation, 5 runs (14 to 30 atoms): 27 to 967 s each on 16 vCPUs (AMD EPYC, Intel Xeon).", "relaxed scan of a bond by B3LYP-D4 in C-PCM water, in PySCF (30 atoms): 329 s on 8 vCPUs (Intel Xeon).", "relaxation of the lowest candidates by B3LYP-D4 in C-PCM water, in PySCF, 5 runs (3 to 16 atoms): 17 to 197 s each on 4 vCPUs (AMD EPYC).", "vibrations by B3LYP-D4 in C-PCM water, in PySCF, 2 runs (14 to 15 atoms): 98 to 179 s each on 16 vCPUs (AMD EPYC, Intel Xeon).", "vibrations by B3LYP-D4 in C-PCM water, in PySCF, 3 runs (3 to 16 atoms): 7 to 370 s each on 4 vCPUs (AMD EPYC).", "search by a learned potential (OrbMol-v2) plus a model of solvation, 2 runs (3 to 4 atoms): 10 to 60 s each on 4 vCPUs (AMD EPYC)."]}